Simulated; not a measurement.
{"formula": "C17H15N7O", "space_group": "P-1", "property": "Bader charges", "method": {"name": "r²SCAN+rVV10, with Bader's analysis of the density", "program": "our DFT code", "known_error": "In our tests on over 100 crystals, our DFT code's and VASP's mean charges of an element differed by 0.01 e in the median, and by about 0.3 e at most, in perchlorates, where our DFT code's match a calculation with all the electrons."}, "notes": ["Sites are numbered by element in the order of the structure's list, and are given only where an element's atoms differ by 0.05 e or more.", "A Bader charge is not an oxidation state: in a salt it's usually smaller, and in an alloy it also counts how the atoms share the space.", "Our own script averages the atoms' charges, and gives any maximum of the density on a bond between two like atoms of a non-metal or metalloid to those atoms.", "The remaining notes are on the crystal's structure and ground state.", "In a crystal of molecules, the gap in r²SCAN+rVV10 was typically 35 to 45% narrower than by G₀W₀ in our tests."], "values": {"mean_charges_e": {"C": 0.36, "H": 0.15, "O": -1.24, "N": -1.01}, "charges_of_unlike_sites_e": {"C1": 0.94, "C2": 0.5, "C3": 1.51, "C4": 0.55, "C5": 0.42, "C6": 0.59, "C7": -0.02, "C8": -0.02, "C9": -0.03, "C10": 0.03, "C11": -0.03, "C12": -0.02, "C13": 0.65, "C14": 0.54, "C15": -0.03, "C16": 0.54, "C17": -0.03, "H1": 0.07, "H2": 0.08, "H3": 0.05, "H4": 0.16, "H5": 0.53, "H6": 0.07, "H7": 0.1, "H8": 0.48, "H9": 0.1, "H10": 0.07, "H11": 0.12, "H12": 0.05, "H13": 0.09, "H14": 0.1, "H15": 0.12, "N1": -1.29, "N2": -0.84, "N3": -0.86, "N4": -0.76, "N5": -0.68, "N6": -1.33, "N7": -1.31}, "mean_basin_volumes_Å3": {"C": 9.6, "H": 5.6, "O": 17.6, "N": 15.1}}, "structure": {"cell": {"a": 5.326, "b": 10.581, "c": 14.37, "alpha": 112.49, "beta": 95.72, "gamma": 92.51}, "sites": [["C", "2i", -0.0195, 0.1769, 0.0619], ["C", "2i", 0.0111, 0.2857, 0.4876], ["C", "2i", 0.0369, 0.3343, 0.4058], ["C", "2i", 0.0476, 0.0217, 0.7739], ["C", "2i", 0.0683, 0.1826, 0.5943], ["C", "2i", 0.1414, 0.1009, 0.6526], ["C", "2i", 0.1744, 0.2033, 0.5165], ["C", "2i", 0.1999, 0.4581, 0.8518], ["C", "2i", 0.22, 0.3919, 0.9182], ["C", "2i", 0.2235, 0.2262, 0.123], ["C", "2i", 0.2561, 0.9453, 0.7622], ["C", "2i", 0.3581, 0.0294, 0.637], ["C", "2i", 0.3658, 0.4996, 0.7077], ["C", "2i", 0.3782, 0.439, 0.7834], ["C", "2i", 0.4137, 0.949, 0.6917], ["C", "2i", 0.4143, 0.7039, 0.1543], ["C", "2i", 0.4172, 0.3095, 0.9158], ["H", "2i", 0.0786, 0.977, 0.1708], ["H", "2i", 0.0472, 0.5213, 0.8491], ["H", "2i", 0.0814, 0.4023, 0.9705], ["H", "2i", 0.2048, 0.2508, 0.2032], ["H", "2i", 0.2469, 0.7225, 0.3314], ["H", "2i", 0.2925, 0.8844, 0.8071], ["H", "2i", 0.2612, 0.7697, 0.1609], ["H", "2i", 0.3318, 0.6123, 0.5868], ["H", "2i", 0.3439, 0.1655, 0.4848], ["H", "2i", 0.2973, 0.3199, 0.1164], ["H", "2i", 0.3562, 0.1481, 0.0959], ["H", "2i", 0.4813, 0.0384, 0.5839], ["H", "2i", 0.4426, 0.2541, 0.965], ["H", "2i", 0.4237, 0.1108, 0.3206], ["H", "2i", 0.5215, 0.4847, 0.6613], ["O", "2i", 0.233, 0.326, 0.366], ["N", "2i", 0.0119, 0.9032, 0.28], ["N", "2i", 0.1418, 0.7467, 0.392], ["N", "2i", 0.1737, 0.6128, 0.6218], ["N", "2i", 0.1737, 0.5639, 0.6958], ["N", "2i", 0.18, 0.6832, 0.4557], ["N", "2i", 0.2139, 0.8639, 0.9869], ["N", "2i", 0.4311, 0.6414, 0.2193]], "relaxed_in": "r²SCAN+rVV10", "starting_structure": "a measured one from the Crystallography Open Database"}, "ground_state": {"method": "r²SCAN+rVV10", "program": "our DFT code", "energy_above_hull_meV_per_atom": 245, "magnetic_order": "none"}, "notes_on_the_results": {"notes": ["The remaining notes are on the crystal's structure and ground state.", "Its volume ends 7% smaller than in the measured structure from which it began. The calculation leaves out thermal and zero-point expansion."]}, "run_times": {"this_property": ["Our DFT code, r²SCAN+rVV10 single point with Bader charges (80 atoms, 72 k-points): 64 s on 16 vCPUs (Intel Xeon)."]}}